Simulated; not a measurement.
{"formula": "Ca3Ni2Ga9", "space_group": "Immm", "property": "electric field gradients and quadrupole couplings", "method": {"name": "r²SCAN", "program": "dft", "known_error": "In our tests on 74 crystals, 83 quadrupole couplings of various elements lay typically 10% from the measured ones, and within 25% four times in five, though small ones can be far off."}, "caution": "Some of these results are doubtful; see the notes after them.", "structure": {"cell": {"a": 4.183, "b": 9.673, "c": 12.214}, "sites": [["Ca", "2a", 0, 0, 0], ["Ca", "4i", 0, 0, 0.3064], ["Ni", "4h", 0, 0.2011, 0.5], ["Ga", "2d", 0.5, 0, 0.5], ["Ga", "8l", 0, 0.283, 0.1269], ["Ga", "8l", 0, 0.3623, 0.3422]], "relaxed_in": "r²SCAN", "starting_structure": "a calculated one from the Alexandria database"}, "values": {"sites": null}, "ground_state": {"method": "r²SCAN", "program": "dft", "energy_above_hull_meV_per_atom": 60, "magnetic_order": "none"}, "notes_on_the_results": {"notes": ["The gradients are for atoms at rest. Vzz is the tensor's principal value of largest size, in 10²¹ V/m², and η its asymmetry. C_Q is the size of eQVzz/h, for ⁶⁹Ga, which has spin 3/2 and Q = +171 mb (Stone, IAEA, INDC(NDS)-0833, 2021). A site's number counts its element's sites in the structure's order. None is given as a value, since a gradient at Ga didn't settle.", "The gradient at Ga1 didn't settle, since its Vzz of about −0.30 changes by 0.17 on a coarser mesh of k-points.", "At Ga2, Vzz = +5.00 at 74° to its shortest bond (to Ga) and η = 0.30, so ⁶⁹Ga has C_Q = 20.7 MHz and its NQR line at 10.5 MHz.", "At Ga3, Vzz = +4.17 at 89° to its shortest bond (to Ni) and η = 0.63, so ⁶⁹Ga has C_Q = 17.2 MHz and its NQR line at 9.17 MHz.", "By Löwdin's projections, Ga2's p orbital along the axis of Vzz holds 0.68 electrons, and the two across it 0.81 each on average; Ga3's p orbital along the axis of Vzz holds 0.71 electrons, and the two across it 0.79 each on average. These counts move charge from anions to cations, so they compare only between sites with like neighbours, and to about 0.03 electron. In our tests an imbalance of under 0.2 electron followed the gradient poorly.", "Vzz at other sites: Ca1 +0.51, Ca2 +0.79, Ni +1.07.", "At another element's site that isn't called unsure, a coarser mesh of k-points may change the gradient by up to a quarter, or by 0.04 × 10²¹ V/m² where it is small."]}, "run_times": {"this_property": ["r²SCAN single point with electric field gradients, 2 runs (14 atoms): 12 s (375 k-points) and 24 s (768 k-points) on 16 vCPUs (AMD EPYC).", "r²SCAN single point (14 atoms, 375 k-points): 20 s on 16 vCPUs (AMD EPYC).", "Together these used 15 vCPU-minutes."]}}